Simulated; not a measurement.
{"formula": "Mg2PdCu2", "space_group": "R-3m", "property": "orbital make-up of the electronic states", "method": {"name": "r²SCAN, with Löwdin's projections of the states", "program": "our DFT code", "known_error": "In our tests on 61 crystals, our DFT code and VASP agreed within 0.05 eV on a centre and 1 point on a share nine times in ten, but another choice of orbitals often changes a share by 10 to 60% of itself, and typically moves a centre by 0.1 eV, or by 0.3 for an early metal's d and 0.7 for a metal's p."}, "notes": ["Our DFT code projects the states on free atoms' orbitals, made orthogonal by Löwdin's method, and our own script averages over energy, so counts and shares are approximate.", "A shell's centre is the mean energy of the middle 80% of its filled states, over all its element's atoms, and its marks are the means around their 10% and 90% points. Its count includes its share of the bonds, so a formally empty shell has one too.", "Energies are from the Fermi level, and states are counted down to −12 eV. A shell may have gaps between its marks, so its centre is a mean and needn't be a level. Weight in a distant band can pull a mark far out, and the centre too.", "Densities of states are of both spins, and are converged to about 5%, except beside narrow peaks and in dips. Those at the Fermi level are averaged over about 0.1 eV, so beside a steep edge they take in its tail."], "caution": "Some of these results are doubtful; see the notes after them.", "values": {"filled_shells": {"Pd 4d": {"electrons_per_atom": 9.7, "centre_eV": -3.4, "lower_mark_eV": -4.5, "upper_mark_eV": -2.0}, "Cu 3d": {"electrons_per_atom": 9.8, "centre_eV": -2.87, "lower_mark_eV": -4.0, "upper_mark_eV": -2.0}}, "states_at_the_fermi_level_per_eV_per_atom": 0.26, "mean_states_per_eV_per_atom_in_ranges_from_the_fermi_level": {"−1.5 to 0 eV": 0.34, "−0.3 to 0 eV": 0.28, "0 to 0.3 eV": 0.27, "0 to 1.5 eV": 0.27}, "shares_at_the_fermi_level_percent": {"Cu 3d": 9, "Pd 4d": 8, "the rest": 83}, "states_at_the_fermi_level_per_eV_per_atom_of_its_element": {"Pd 4d": 0.1, "Cu 3d": 0.061}}, "structure": {"cell": {"a": 4.285, "c": 13.846}, "sites": [["Mg", "6c", 0, 0, 0.3977], ["Pd", "3a", 0, 0, 0], ["Cu", "6c", 0, 0, 0.1905]], "relaxed_in": "r²SCAN", "starting_structure": "a calculated one from the Alexandria database"}, "ground_state": {"method": "r²SCAN", "program": "our DFT code", "energy_above_hull_meV_per_atom": 105, "magnetic_order": "none"}, "notes_on_the_results": {"notes": ["Within 1.5 eV of the Fermi level the density of states, per eV and atom and averaged over about 0.1 eV, is highest (0.49) at the lower end of that range. Within 1.5 eV of the Fermi level it is lowest (0.23) at the upper end of that range.", "The rest of the states lies in shells that aren't named, such as most elements' outer s, or in no orbital, as between the atoms. At the Fermi level it is so large that the named shells are a poor description. Most metals' empty p shells aren't projected on, so their neighbours' counts and shares take in part of that weight."]}, "run_times": {"this_property": ["Our DFT code, r²SCAN single point with density of states (5 atoms, 10×10×10 k-mesh, 18×18×18 k-mesh for the density of states): 7 s on 16 vCPUs (AMD EPYC)."]}}